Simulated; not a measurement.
{"formula": "LaTe", "space_group": "Fm-3m", "property": "the elastic constants, and the bulk, shear and Young's moduli", "method": {"name": "small strains, starting from the crystal as relaxed in LAK", "program": "VASP 6.6.1", "run_in": "LAK", "as_run": ["VASP strained the relaxed crystal, in LAK."], "in_general": "The cell is strained slightly along each independent direction, its atoms are relaxed, and the elastic constants are read from the stresses, in the ground state's own method and magnetic order. The moduli are Hill's means for a dense polycrystal at 0 K. They say how a perfect crystal gives at first, and nothing of when it yields or breaks. Our DFT code, VASP or ABINIT gives the forces and stresses, and our own scripts fit the constants to them. Outside our DFT code they also relax the atoms, and they correct VASP's stress for its cutoff."}, "notes": ["VASP strained the relaxed crystal, in LAK."], "caution": "Some of these results are doubtful; see the notes after them.", "values": {"bulk_modulus_in_GPa": 52, "shear_modulus_in_GPa": 21, "Young's_modulus_in_GPa": 55}, "structure": {"cell": {"a": 6.602}, "sites": [["La", "4a", 0, 0, 0], ["Te", "4b", 0.5, 0.5, 0.5]], "relaxed_in": "LAK", "starting_structure": "a measured one from the Crystallography Open Database"}, "notes_on_the_results": {"notes": ["Elastic constants in GPa (atoms relaxed under strains of about 2%): C₁₁ = 127, C₁₂ = 14.8, C₄₄ = 8.9.", "A polycrystal, by Hill's mean: bulk modulus 52.1 GPa, shear modulus 20.6 GPa, Young's modulus 54.5 GPa, Poisson's ratio 0.33. The crystal is so anisotropic that the mean is only a rough guide, since Reuss's and Voigt's bounds put the shear modulus between 13.4 and 27.7 GPa."]}, "run_times": {"this_calculation": ["The learned potential PET-OMat, finite-difference Hessian to precondition DFT's relaxation, 2 runs (2 atoms): 1 to 2 s each on 4 vCPUs (AMD EPYC).", "VASP, LAK relaxation in a fixed cell for the elastic constants, 2 runs (2 atoms, 18×18×18 k-mesh, 1 step): 2.5 to 2.7 min each on 16 vCPUs (AMD EPYC).", "Together these used 83 vCPU-minutes."]}}